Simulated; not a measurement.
{"formula": "AgGaTeSe", "space_group": "I2_12_12_1", "property": "second-order optical susceptibility", "method": {"name": "r²SCAN perturbation theory to third order, for the electrons at low frequency with the ions held, on the structure from r²SCAN+rVV10", "program": "The DFT code, with our own scripts for the figures over directions", "known_error": "In our tests on CdTe, ZnGeP₂, GaAs and ZnO, whose gaps in r²SCAN are under 1.5 eV, the largest entries were 1.2, 1.2, 1.35 and 3.2 times those measured with infrared light (ZnO's by Zu et al., arXiv:2304.14532), and a smaller entry was far rougher."}, "notes": ["The response has local fields but no excitons, and keeps r²SCAN's own gap, which is about 0.8 eV on its k-mesh, though a mesh can miss the band edges.", "d is half of χ⁽²⁾, in Voigt's notation with x, y and z along a, b and c. Symmetry, and Kleinman's at low frequency, gives the entries that aren't listed, and all change sign in the inverted crystal.", "A powder's d is Kurtz and Perry's root mean square over orientations, which ignores phase matching. The largest d is a size, without its sign.", "The values leave out spin–orbit coupling.", "The remaining notes are on the crystal's structure and ground state.", "r²SCAN+rVV10 puts Cu's and Ag's filled d levels too high, so such a compound's gap is typically 0.6 to 1.1 eV too narrow, and can close.", "With spin–orbit coupling a gap in r²SCAN+rVV10 is usually too narrow, so it needn't be nearer the real one than the gap without."], "structure": {"cell": {"a": 6.056, "b": 6.284, "c": 11.436}, "sites": [["Ag", "4c", 0, 0.25, 0.1086], ["Ga", "4c", 0, 0.25, 0.6192], ["Te", "4a", 0.7381, 0, 0.25], ["Se", "4b", 0.25, 0.9623, 0]], "relaxed_in": "r²SCAN+rVV10", "starting_structure": "a calculated one from the Materials Project"}, "values": {"powder_d_pm_per_V": 69.7, "largest_d_with_pump_and_harmonic_polarised_alike_pm_per_V": 95.2, "light_polarised_for_that_d": "at θ = 55° from z and φ = 45° from x", "d_pm_per_V": {"d14": 82.4}, "refractive_indices_for_light_polarised": {"along a": 2.973, "along b": 2.972, "along c": 2.965}, "miller_ratio_pm_per_V": 0.146}, "ground_state": {"method": "r²SCAN+rVV10", "program": "dft", "energy_above_hull_meV_per_atom": 15, "magnetic_order": "none"}, "notes_on_the_results": {"notes": ["Miller's ratio is the powder's d over the cube of the mean linear susceptibility. The run bounds its own numerical error at 0.07 pm/V in an entry of d."]}, "run_times": {"this_property": ["r²SCAN DFPT Raman tensors and χ⁽²⁾ with their ground state (8 atoms, 4×4×4 k-mesh, 7×7×7 k-mesh for the density and further k-points of its own for the field's response): 40 min on 16 vCPUs (Intel Xeon)."]}}